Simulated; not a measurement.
{"formula": "Li2(BH4)(NH2)", "space_group": "R-3", "property": "orbital make-up of the electronic states", "method": {"name": "r²SCAN, with Löwdin's projections of the states", "program": "our DFT code", "known_error": "In our tests on 61 crystals, our DFT code and VASP agreed within 0.05 eV on a centre and 1 point on a share nine times in ten, but another choice of orbitals often changes a share by 10 to 60% of itself, and typically moves a centre by 0.1 eV, or by 0.3 for an early metal's d and 0.7 for a metal's p."}, "notes": ["Our DFT code projects the states on free atoms' orbitals, made orthogonal by Löwdin's method, and our own script averages over energy, so counts and shares are approximate.", "A shell's centre is the mean energy of the middle 80% of its filled states, over all its element's atoms, and its marks are the means around their 10% and 90% points. Its count includes its share of the bonds, so a formally empty shell has one too.", "What a shell has below the lowest energy that is counted, as in the 2s bands of N, O and F, is left out, so its count can be short.", "Energies are from the valence-band top, and states are counted down to −12 eV. A shell may have gaps between its marks, so its centre is a mean and needn't be a level. Weight in a distant band can pull a mark far out, and the centre too.", "The shares of the highest filled and the lowest empty state are means over any states that are degenerate with them. Those within 0.3 eV can differ, since a flatter band nearby can outweigh that state.", "The remaining notes are on the crystal's structure and ground state.", "The gap in r²SCAN is typically 20 to 30% too narrow, by our tests."], "caution": "Some of these results are doubtful; see the notes after them.", "values": {"filled_shells": {"B 2p": {"electrons_per_atom": 2.9, "centre_eV": -2.5, "lower_mark_eV": -3.3, "upper_mark_eV": -1.7}, "N 2p": {"electrons_per_atom": 4.6, "centre_eV": -2.15, "lower_mark_eV": -5.4, "upper_mark_eV": -0.1}, "H 1s": {"electrons_per_atom": 0.8, "centre_eV": -3.87, "lower_mark_eV": -7.9, "upper_mark_eV": -1.8}}, "shares_within_0.3_eV_of_the_valence_band_top_percent": {"N 2p": 89, "B 2p": 2, "H 1s": 2, "the rest": 7}, "shares_within_0.3_eV_of_the_conduction_band_bottom_percent": {"H 1s": 18, "N 2p": 4, "B 2p": 1, "the rest": 78}, "shares_of_the_highest_filled_state_percent": {"N 2p": 88, "B 2p": 3, "H 1s": 3, "the rest": 6}, "shares_of_the_lowest_empty_state_percent": {"H 1s": 15, "N 2p": 3, "the rest": 82}}, "structure": {"cell": {"a": 14.282, "c": 8.998}, "sites": [["Li", "18f", 0.0316, 0.1483, 0.0831], ["Li", "18f", 0.0455, 0.6045, 0.8872], ["B", "18f", 0.0094, 0.4198, 0.844], ["N", "18f", 0.0292, 0.1566, 0.8537], ["H", "18f", 0.0082, 0.7249, 0.8898], ["H", "18f", 0.0096, 0.5253, 0.2412], ["H", "18f", 0.0141, 0.7568, 0.4412], ["H", "18f", 0.0366, 0.1309, 0.7508], ["H", "18f", 0.0679, 0.4745, 0.946], ["H", "18f", 0.0892, 0.2357, 0.8526]], "relaxed_in": "r²SCAN", "starting_structure": "a calculated one from the Materials Project"}, "ground_state": {"method": "r²SCAN", "program": "our DFT code", "energy_above_hull_meV_per_atom": 17, "magnetic_order": "none"}, "notes_on_the_results": {"notes": ["The rest of the states lies in shells that aren't named, such as most elements' outer s, or in no orbital, as between the atoms. At the conduction-band bottom it is so large that the named shells are a poor description. Most metals' empty p shells aren't projected on, so their neighbours' counts and shares take in part of that weight."]}, "run_times": {"this_property": ["Our DFT code, r²SCAN single point with density of states (60 atoms, 4×4×4 k-mesh, 8×8×8 k-mesh for the density of states): 43 s on 16 vCPUs (AMD EPYC)."]}}